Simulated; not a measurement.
{"formula": "Sr3TeSe2", "space_group": "P-3m1", "property": "dielectric response", "method": {"name": "r²SCAN perturbation theory for the field, and r²SCAN+rVV10 finite displacements for the vibrations, at 0 K", "program": "dft", "known_error": "In our tests against measurements, in r²SCAN, electronic permittivities of main-group and closed-shell compounds were typically 4% too high (65 crystals), and static ones under 20 were 4% off (85, mostly measured at room temperature)."}, "notes": ["The indices and the reflectance, at normal incidence, hold well below the gap and above the vibrations, and the polarisability is by Clausius and Mossotti's relation. A single permittivity is a mean over directions, and the single index and the reflectance follow from the mean electronic permittivity. The principal indices are listed lowest first, and the birefringence is their spread.", "Tensors have x along a and y in the plane of a and b, and a Born tensor is that of the atom at its site's listed position, with a row for each direction of the field. An element's sites are numbered in the structure's order.", "The listed frequencies are harmonic, at Γ and transverse, with each degenerate set given once. Stability away from Γ wasn't calculated.", "The values leave out spin–orbit coupling.", "The remaining notes are on the crystal's structure and ground state.", "The gap in r²SCAN+rVV10 is typically 20 to 30% too narrow, by our tests.", "With spin–orbit coupling a gap in r²SCAN+rVV10 is usually too narrow, so it needn't be nearer the real one than the gap without."], "values": {"static_permittivity": 10.3, "electronic_permittivity": 4.99, "ionic_permittivity": 5.33, "refractive_index": 2.23, "principal_refractive_indices": [2.227, 2.236, 2.236], "birefringence": 0.009, "reflectance_below_the_gap": 0.145, "electronic_polarisability_Å3_per_formula_unit": 26.6, "static_permittivity_tensor": [[10.3, 0, 0], [0, 10.3, 0], [0, 0, 10.3]], "electronic_permittivity_tensor": [[5.0, 0, 0], [0, 5.0, 0], [0, 0, 4.96]], "born_charges_e": [{"site": "Sr1", "mean": 2.4, "tensor": [[2.39, 0, 0], [0, 2.39, 0], [0, 0, 2.44]]}, {"site": "Sr2", "mean": 2.33}, {"site": "Te", "mean": -2.24}, {"site": "Se", "mean": -2.41, "tensor": [[-2.4, 0, 0], [0, -2.4, 0], [0, 0, -2.43]]}], "infrared_active_frequencies_cm-1": [73, 102, 117, 134, 134, 175], "permittivity_that_each_adds": [0.01, 0.01, 0.1, 3.44, 1.76, 0.01], "other_optical_frequencies_cm-1": [79, 112, 126, 180], "highest_polar_longitudinal_frequency_cm-1": 194}, "structure": {"cell": {"a": 4.51, "c": 11.07}, "sites": [["Sr", "1a", 0, 0, 0], ["Sr", "2d", "1/3", "2/3", 0.3195], ["Te", "1b", 0, 0, 0.5], ["Se", "2d", "1/3", "2/3", 0.8403]], "relaxed_in": "r²SCAN+rVV10", "starting_structure": "a calculated one from the Open Quantum Materials Database"}, "ground_state": {"method": "r²SCAN+rVV10", "program": "dft", "energy_above_hull_meV_per_atom": 15, "magnetic_order": "none"}, "notes_on_the_results": {"notes": ["Of the 5.33 that the ions add to the mean permittivity, 3.44 comes from the vibration at 134 cm⁻¹ (kinetic energy 48% Sr and 47% Se) and 1.76 from that at 134 cm⁻¹ (51% Sr, 38% Se and 11% Te). The lowest vibration that adds 0.1 or more is at 117 cm⁻¹ (57% Sr and 35% Te), and adds 0.10. The polar vibrations' mean frequency, weighted by what each adds and taken over inverse squares, is 134 cm⁻¹.", "The lowest optical vibration's kinetic energy is 47% Sr, 37% Te and 16% Se, and the highest one's 59% Sr and 41% Se.", "The structure's symmetry forbids piezoelectricity."]}, "run_times": {"this_property": ["r²SCAN+rVV10 finite-difference Γ-point phonons with their ground state (6 atoms, 72 k-points): 26 s on 16 vCPUs (Intel Xeon).", "r²SCAN DFPT permittivity and Born charges with their ground state (6 atoms, 72 k-points, further k-points of its own for the field's response): 45 s on 4 vCPUs (AMD EPYC).", "Together these used 9.9 vCPU-minutes."]}}